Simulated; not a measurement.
{"step": "HCHO* → HCO* + H*", "face": "HfSi(210)", "about": "Part of a network of reactions for the thermal atomic layer deposition of HfSi on itself. The slab was cut from the crystal at rev-vdW-DF2's lattice (a = 6.878, b = 3.778, c = 5.234 Å), and is 6.0 Å thick, with its lowest 42% of atoms held and Si outermost. In rev-vdW-DF2 it had the lowest surface energy of 39 endings of 9 low-index faces that aren't polar, each in its smallest cell, at chemical potentials midway between those of the film's equilibria with its two neighbouring solids. In rev-vdW-DF2's tests of this slab with Cl, CO and an adatom, a finer k-mesh than the energies' moved an energy of adsorption by up to 0.004 eV (0.2%), a wider cell (where the site was the same) by 0.009 eV (0.5%), and more held layers by 0.07 eV (4.1%), where the percentages are of those energies' mean size.", "method": "Plane-wave PAW DFT in our DFT code. rev-vdW-DF2 made the structures and vibrations, from starts that learned potentials proposed, and r²SCAN+rVV10, optB88-vdW and RPBE are single points on those structures. optB88-vdW is close kin to rev-vdW-DF2, so their agreement shows little, and RPBE has no dispersion, so it binds large fragments too weakly. A star marks what is adsorbed. Each fragment is alone in its cell on a clean face, where a film that grows is crowded and rough. Energies are electronic, with no zero-point energy unless they say so. The slab is Hf24Si24, with its lowest 20 atoms held, in a cell of 1.07 nm² by 22.5 Å, with a dipole correction. Its k-mesh is 2×2 shifted for structures and 3×3 for energies, which are extrapolated from a Gaussian smearing of 0.2 eV. Each energy had a search for lower electronic states. rev-vdW-DF2's also tested for a magnet, and the other methods have spin only where it found one. Wavenumbers are with the slab held still, so by the reduced mass the stretch of a bond to one of its atoms is too low, by up to about half where that atom is much the lighter. Reactants and products are each at their lowest found, and apart, from runs that aren't among those timed here. Free molecules and solids were relaxed in rev-vdW-DF2 too, in cells and meshes of their own, and each method has one cutoff for them and the slab. Atoms count as bonded within 1.22 times the sum of their covalent radii plus 0.1 Å, and hollows of different stacking aren't told apart.", "search": "The learned potential PET-MAD began 18 scans and 40 guesses with the bonds half made, and refined the lowest, which it also tried at 24 other places. Another learned potential climbed from 32 copies of the lowest tops. DFT tried 2 of the lowest paths, and a lower one may exist. Moves between sites and conformers are taken to be faster than the step. One calculator jumped between all these structures, which is the likely cause of any warning on its trajectory's energy.", "known_errors": ["Against 15 barriers of small molecules on Ru, Rh, Ir and NiAl, derived from measurements (three are those of functionals that match molecular beams, one of them RPBE), the mean absolute error was 0.41 eV (46% of the mean size) in rev-vdW-DF2, 0.50 (55%) in r²SCAN+rVV10, 0.35 (39%) in optB88-vdW and 0.16 (18%) in RPBE. On average rev-vdW-DF2 put the 7 from the gas 0.56 eV (77%) too low, the 5 splittings on the surface 0.29 eV (31%) too low and the 3 recombinations 0.28 eV (22%) too high. In rev-vdW-DF2, 29 differences between them of over 0.2 eV (0.87 on average) were 58% off, and 86% had the right sign. So rev-vdW-DF2 missed our pass mark (0.2 eV and 25%, with differences under 50% off and 85% right in sign). RPBE met it. Trends between faces are barely tested. No measured case had a halogen, a precursor or a large ligand, or was on Mo or a silicide.", "A random 162 steps were searched again on PET-MAD alone, about three times as hard and from another seed. In rev-vdW-DF2 its top was over 0.1 eV lower (about 14% of a typical barrier) in 24, and that much higher in 11. Only 10 of the lower ones were converged saddles that lead to the products, and those were at most 0.5 eV lower.", "As a test of the program alone, VASP made r²SCAN+rVV10 single points on the same structures for 1099 steps of smaller fragments without spin. Its barriers differed from our DFT code's by a mean 0.004 eV (0.6% of their mean size), and by at most 0.03."], "outcome": "The top is a saddle that was converged on DFT's forces, with a negative curvature along its mode. DFT relaxations from its two sides gave the structures before and after it. Those could stop at 0.05 eV/Å, so either may be a shelf and no true minimum.", "top_above_the_reactants_eV": {"rev-vdW-DF2": 0.77, "r²SCAN+rVV10": 0.86, "optB88-vdW": 0.79, "RPBE": 0.85, "range": "0.09 eV, 11% of their mean size (0.09 eV without RPBE)"}, "top_above_the_free_molecule_eV": {"rev-vdW-DF2": -1.14, "r²SCAN+rVV10": -1.22, "optB88-vdW": -1.1, "RPBE": -0.35, "range": "0.87 eV, 91% of their mean size (0.12 eV without RPBE)", "signs": "agree"}, "reaction_energy_eV": {"rev-vdW-DF2": 0.21, "r²SCAN+rVV10": 0.25, "optB88-vdW": 0.24, "RPBE": 0.33, "range": "0.12 eV, 47% of their mean size (0.04 eV without RPBE)", "signs": "agree"}, "rates": {"about": "By transition-state theory, at kT/h over the highest in free energy of the top and the two sides, with no tunnelling, diffusion or count of equivalent paths. Where two fragments meet, a constant is per site, and is to be multiplied by both coverages. The adsorbate's atoms vibrate harmonically on a rigid slab, with imaginary modes and those under 50 cm⁻¹ raised to that, which understates the entropy of what is loosely bound.", "°C": [200, 300, 400], "forward": {"rev-vdW-DF2_zero_point_change_to_the_top_eV": -0.16, "rev-vdW-DF2_prefactor_over_the_top_at_300_°C_per_s": "1.1e+13", "log10_rate_constant_per_s": {"rev-vdW-DF2": [6.5, 7.7, 8.6], "r²SCAN+rVV10": [5.5, 6.9, 7.9], "optB88-vdW": [6.2, 7.5, 8.4], "RPBE": [5.6, 7.0, 8.0], "range": [1.0, 0.8, 0.7], "range_without_RPBE": [1.0, 0.8, 0.7]}}, "backward": {"rev-vdW-DF2_zero_point_change_to_the_top_eV": -0.02, "rev-vdW-DF2_prefactor_over_the_top_at_300_°C_per_s": "1.4e+13", "log10_rate_constant_per_s": {"rev-vdW-DF2": [7.4, 8.4, 9.2], "r²SCAN+rVV10": [6.8, 8.0, 8.8], "optB88-vdW": [7.4, 8.4, 9.2], "RPBE": [7.8, 8.8, 9.5], "range": [1.0, 0.8, 0.7], "range_without_RPBE": [0.6, 0.4, 0.4]}}, "from_the_gas": {"about": "Of an ideal gas that is trapped at every collision, and then either leaves or takes this step, on 15 sites a nm².", "collisions_per_site_and_s_at_10_Pa": [15000.0, 13000.0, 12000.0], "log10_chance_per_collision": {"rev-vdW-DF2": [0.0, 0.0, 0.0], "r²SCAN+rVV10": [0.0, 0.0, 0.0], "optB88-vdW": [0.0, 0.0, 0.0], "RPBE": [-0.1, -0.4, -0.7], "range": [0.1, 0.4, 0.7], "range_without_RPBE": [0.0, 0.0, 0.0]}}}, "in_rev-vdW-DF2": {"apart": {"HCHO*": "C to 2 Hf and 1 Si; H to 1 Hf; O to 1 Hf", "HCO*": "C to 2 Hf and 1 Si; O to 1 Hf", "H*": "H to 2 Hf"}, "along_the_path": {"before": {"eV_against_the_top_on_the_structures_mesh": -0.77, "parting_C1–H2_Å": 1.14, "bonded": "C to 2 Hf and 1 Si; H to 1 Hf; O to 1 Hf"}, "top": {"eV_against_the_top_on_the_structures_mesh": 0.0, "parting_C1–H2_Å": 1.72, "bonded": "C to 2 Hf; H to 1 Hf; O to 1 Hf"}, "after": {"eV_against_the_top_on_the_structures_mesh": -0.53, "parting_C1–H2_Å": 2.97, "bonded": "C to 2 Hf and 1 Si; H to 2 Hf; O to 1 Hf"}}, "at_the_top": {"bonds_to_the_slab_Å": {"C1–Hf(s)": [2.28, 2.47], "H2–Hf(s)": [1.94], "O4–Hf(s)": [2.07]}, "own_bonds_Å": {"C1–H3": 1.11, "C1–O4": 1.33}, "bader_charge_e": -1.17, "bader_charges_e": {"C1": 0.18, "H2": -0.28, "H3": 0.05, "O4": -1.12}, "work_function_eV": {"clean": 4.4, "with_it": 4.52}, "d_band_centre_of_the_bonded_atoms_when_clean_eV": 1.42, "largest_move_of_a_slab_atom_Å": 0.25, "wavenumbers_cm-1": "907i 125 239 294 384 464 655 815 1135 1216 1441 2858", "structure_Å": "C1 0.00 0.00 1.19; H2 0.44 -1.61 0.79; H3 0.71 0.30 1.99; O4 -1.27 0.00 1.59; Hf(s) 1.04 -0.60 -0.75; Hf(s) -1.86 0.75 -0.25"}}, "notes": ["No barrier was sought between the gas and its adsorbed state."], "run_times": ["a search for a fragment's poses with the learned potential PET-MAD (52 atoms): 80 s on 16 vCPUs (Intel Xeon).", "a search for a step's saddles with the learned potential PET-MAD (52 atoms): 322 s on 16 vCPUs (Intel Xeon).", "rev-vdW-DF2 search for a saddle and its ends in our DFT code, with the learned potential PET-MAD choosing the steps (52 atoms): 604 s on 16 vCPUs (Intel Xeon).", "rev-vdW-DF2 relaxation of a slab in our DFT code (48 atoms): 69 s on 16 vCPUs (Intel Xeon).", "rev-vdW-DF2 single point on a slab in our DFT code, with a search for lower electronic states, 3 runs (48 to 52 atoms): 25 to 248 s each on 16 vCPUs (AMD EPYC, Intel Xeon).", "r²SCAN+rVV10 single point on a slab in our DFT code, with a search for lower electronic states, 2 runs (48 to 52 atoms): 90 to 107 s each on 16 vCPUs (AMD EPYC).", "optB88-vdW single point on a slab in our DFT code, with a search for lower electronic states, 2 runs (48 to 52 atoms): 50 to 104 s each on 16 vCPUs (AMD EPYC, Intel Xeon).", "RPBE single point on a slab in our DFT code, with a search for lower electronic states, 2 runs (48 to 52 atoms): 24 to 101 s each on 16 vCPUs (AMD EPYC, Intel Xeon).", "searches for saddles and their ends with a learned potential, and not DFT (52 atoms): 16 s on one shared H100.", "rev-vdW-DF2 force constants of an adsorbate by finite differences in our DFT code (52 atoms): 221 s on 16 vCPUs (AMD EPYC)."]}